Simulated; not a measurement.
{"material": "amorphous SiO₂/largely crystalline HfO₂ with an oxide layer of 75% Al and 25% Ba", "family": "dipole layers between amorphous silica and largely crystalline hafnia", "design": {"dopant": "Ba", "codopant": "Al", "share": 75}, "added_cations_1e14_per_cm2": {"Al": 5.44, "Ba": 1.81}, "method": "Learned potentials made this structure. NEP89 quenched the two films, and PET-MAD relaxed them, and then, with every mass set to 25 u, melted the middle of the stack at 5000 K, held it at 3200 K for 4.5 ps, cooled it to 1400 K in 9 ps and then to 100 K, and relaxed it. r²SCAN at 500 eV (PAW, Γ point, dipole correction) then relaxed it for up to 12 steps, towards 0.12 eV/Å. Atoms tagged 0 stayed where the potentials put them, and those tagged 2 moved as one body. The undoped stacks' and crystalline oxides' values were calculated beforehand in the DFT code, with the same PAW files. A threshold shift is the vacuum step of a blank, which is the same stack with a layer of HfO₂, less this stack's.", "check_against_measurements": "This method missed its check: for six elements, differences between mean shifts were 0.32 V off, where 0.25 was allowed and predicting no change gives 0.44. That supports a large change's direction, and not its size. The other quantities are unchecked. Measured with Al alone, in other stacks: +40 mV for each 10¹⁴/cm² (Suarez-Segovia et al., IEEE Electron Device Letters), and +0.12 V for 0.56 nm of its oxide (Zheng et al., IEEE Transactions on Electron Devices, 2022). No measured shift was compared for Ba.", "limits": "There is no silicon channel, gate metal or fixed charge, and the layer was put at the interface by hand. The potentials have no explicit long-range electrostatics. PET-MAD's energies favour large dipoles more than r²SCAN's do, so it probably exaggerates differences between layers. The slab's free faces can set its gap. The melt's height is fixed by an assumed volume for each oxide, which the added thickness mostly repeats.", "note": "This is one small glass. Its step scatters from glass to glass by 0.6 to 1.2 V, depending on the layer, so only the mean of many is a prediction. A state's shares are as the DFT code divides it among the atoms, and another division would give other shares.", "zero_of_the_shifts": "The blank only adds HfO₂ to HfO₂, which should shift nothing, yet its vacuum step lies 0.26 ± 0.05 V from that of the stack with no layer, for an unknown cause. So the zero of these shifts is unsure by about that much, and those from the blank were mostly more negative than the measured ones.", "threshold_shift_of_all_cells_V": {"mean": -0.43, "standard_error": 0.08, "cells": 127, "mean_from_the_stack_with_no_layer": -0.165}, "r2SCAN": {"vacuum_step_hafnia_less_silica_eV": 0.186, "slab_gap_eV": 3.665, "highest_filled_state_shares": {"Si": 0.0, "O": 0.94, "Hf": 0.01, "Al": 0.05, "Ba": 0.0}, "lowest_empty_state_shares": {"Si": 0.25, "O": 0.71, "Hf": 0.0, "Al": 0.01, "Ba": 0.02}, "threshold_shift_V": -1.786, "largest_force_left_eV_per_angstrom": 0.207, "dopants": {"Al": {"effective_coordination_number": 3.92, "oxygen_bond_angstrom": 1.764, "share_of_its_oxygens_on_Si": 0.11, "share_of_its_oxygens_on_Hf": 0.67}, "Ba": {"effective_coordination_number": 3.96, "oxygen_bond_angstrom": 2.642, "share_of_its_oxygens_on_Si": 0.38, "share_of_its_oxygens_on_Hf": 0.38}}, "Si_O_Si_bridges": 46, "oxygens_on_one_Si": 4, "O_O_bonds": 0}, "structure_from_the_learned_potentials": {"cell_angstrom": [10.5, 10.5, 29.0], "elements": "Si Si Si Si O Si O O O O O O O O Si O Si O O O O Si Si O Si O Si Si O Si O Si O O Si O O Si Si O Si O O O Si O Si O O O O O O O O Si O O O Si O O O O O O Si O O O Si O O O O Hf Hf Hf O O Hf O Hf O Hf O O Hf O O Hf Hf O O Hf Hf O O Hf Hf O O O O Hf O O Hf O Hf O O Hf O O O O O O O Hf O O O O Hf Hf O O O O O Hf Hf O O O O O O O O Hf Hf Al Al O O O Al O O Al Al O O Al O Ba O O O Ba", "tags": "1011010101001010100110011001000000101001000111001101111100101101010111101222222221111221111221211111112211122121212122121112112122111222121222221111111111111111111", "positions_angstrom": [[3.614, 0.061, 11.817], [0.029, 0.477, 6.418], [5.658, 2.016, 12.024], [1.344, 1.162, 10.074], [0.359, 4.674, 5.779], [9.699, 2.816, 11.334], [9.82, 3.483, 7.801], [9.278, 1.353, 11.908], [0.684, 6.24, 7.988], [6.85, 0.907, 11.758], [0.181, 1.954, 5.766], [3.672, 9.9, 8.07], [9.871, 7.688, 10.145], [10.15, 7.222, 5.79], [4.536, 3.886, 9.729], [7.643, 7.976, 5.868], [10.27, 6.29, 9.359], [6.54, 6.491, 7.666], [8.519, 3.264, 5.498], [4.524, 10.172, 10.517], [0.751, 8.239, 12.184], [5.299, 6.483, 8.678], [2.772, 0.63, 7.469], [5.836, 3.239, 13.061], [8.263, 0.197, 11.371], [7.267, 3.893, 7.72], [9.726, 9.904, 8.939], [2.091, 5.196, 11.269], [4.418, 3.445, 8.169], [9.18, 8.419, 6.294], [9.658, 9.838, 5.619], [4.358, 3.107, 6.599], [4.987, 6.878, 5.587], [2.139, 1.494, 8.697], [0.591, 4.274, 13.767], [1.559, 10.446, 6.626], [3.175, 9.159, 12.519], [0.732, 6.16, 6.358], [6.57, 6.749, 6.078], [5.111, 7.939, 9.36], [3.713, 6.039, 6.25], [9.44, 8.628, 7.913], [3.912, 6.239, 7.854], [5.254, 2.719, 10.587], [3.968, 9.098, 9.447], [2.824, 6.595, 11.703], [8.556, 4.02, 8.675], [9.779, 0.637, 7.863], [4.486, 1.086, 12.669], [8.935, 6.785, 12.513], [2.232, 6.563, 5.857], [0.538, 2.508, 10.469], [5.447, 5.287, 9.787], [8.758, 9.332, 12.113], [8.596, 3.347, 10.204], [9.672, 7.966, 11.795], [7.074, 5.351, 5.427], [8.817, 5.601, 8.998], [9.897, 3.665, 12.728], [9.993, 3.36, 6.19], [0.709, 5.48, 10.442], [2.304, 0.861, 11.321], [3.708, 4.437, 5.902], [0.501, 10.261, 9.878], [3.584, 1.677, 6.51], [1.794, 4.504, 12.689], [7.146, 3.866, 6.096], [3.106, 4.286, 10.384], [2.572, 8.506, 10.061], [8.385, 10.291, 9.804], [2.267, 8.123, 11.641], [5.812, 2.971, 5.865], [2.506, 5.423, 18.022], [0.725, 6.555, 23.52], [7.728, 6.555, 23.513], [4.228, 10.436, 22.042], [5.977, 2.601, 23.143], [7.727, 10.438, 22.044], [5.977, 4.071, 21.75], [9.48, 6.6, 21.557], [9.476, 2.6, 23.149], [2.578, 8.213, 17.878], [4.152, 9.494, 18.201], [6.205, 3.387, 18.17], [0.834, 9.327, 17.978], [5.979, 6.599, 21.557], [9.478, 4.072, 21.759], [4.276, 4.298, 18.019], [0.8, 7.956, 19.612], [4.346, 5.459, 19.853], [7.866, 9.458, 18.181], [7.728, 5.186, 22.04], [7.723, 3.748, 23.57], [0.468, 8.64, 16.093], [0.728, 5.188, 22.045], [9.984, 6.928, 15.977], [4.084, 2.775, 19.421], [10.22, 5.887, 17.665], [0.761, 4.234, 18.294], [2.418, 1.541, 19.404], [0.685, 5.411, 19.951], [1.156, 3.212, 14.875], [2.474, 1.352, 21.56], [2.476, 9.324, 21.759], [9.51, 1.592, 19.455], [0.749, 2.727, 19.668], [9.486, 0.404, 17.809], [0.725, 10.438, 22.046], [5.979, 1.348, 21.56], [5.983, 6.891, 19.386], [2.474, 6.602, 21.562], [3.464, 1.41, 15.413], [4.227, 5.187, 22.041], [8.083, 6.84, 16.246], [4.229, 6.553, 23.516], [7.48, 9.713, 16.166], [9.476, 9.323, 21.754], [4.228, 3.746, 23.568], [2.433, 0.214, 17.921], [5.978, 9.32, 21.753], [5.894, 1.732, 19.466], [4.184, 0.236, 19.923], [5.481, 0.706, 17.793], [0.727, 1.306, 23.52], [0.102, 5.568, 14.61], [9.54, 6.876, 19.452], [2.477, 2.6, 23.146], [9.471, 8.323, 18.021], [7.726, 8.997, 23.57], [0.724, 8.998, 23.571], [0.68, 0.195, 19.87], [5.668, 5.84, 17.611], [2.559, 6.868, 19.438], [2.476, 7.851, 23.147], [4.228, 8.995, 23.57], [0.728, 3.748, 23.573], [7.811, 5.413, 19.687], [7.728, 1.305, 23.519], [7.728, 7.926, 19.684], [4.226, 1.304, 23.515], [2.477, 4.073, 21.757], [9.477, 1.351, 21.563], [5.978, 7.849, 23.143], [9.476, 7.849, 23.143], [6.549, 6.03, 16.049], [6.074, 8.663, 15.982], [2.228, 2.958, 17.544], [6.026, 8.427, 17.859], [6.252, 1.761, 15.344], [4.947, 0.815, 16.021], [7.764, 2.62, 19.951], [7.633, 0.19, 19.782], [5.635, 3.324, 14.879], [7.784, 3.906, 18.77], [4.298, 8.01, 19.683], [4.608, 9.59, 16.083], [2.652, 2.832, 15.783], [4.183, 3.874, 15.908], [6.65, 5.975, 12.779], [6.768, 4.61, 15.111], [5.84, 7.259, 15.008], [9.326, 3.332, 18.051], [8.751, 1.274, 15.359]]}, "structure_after_r2SCAN": {"cell_angstrom": [10.5, 10.5, 29.0], "elements": "Si Si Si Si O Si O O O O O O O O Si O Si O O O O Si Si O Si O Si Si O Si O Si O O Si O O Si Si O Si O O O Si O Si O O O O O O O O Si O O O Si O O O O O O Si O O O Si O O O O Hf Hf Hf O O Hf O Hf O Hf O O Hf O O Hf Hf O O Hf Hf O O Hf Hf O O O O Hf O O Hf O Hf O O Hf O O O O O O O Hf O O O O Hf Hf O O O O O Hf Hf O O O O O O O O Hf Hf Al Al O O O Al O O Al Al O O Al O Ba O O O Ba", "tags": "1011010101001010100110011001000000101001000111001101111100101101010111101222222221111221111221211111112211122121212122121112112122111222121222221111111111111111111", "positions_angstrom": [[3.582, 0.06, 11.812], [0.029, 0.477, 6.418], [5.725, 1.898, 11.798], [1.341, 1.086, 10.05], [0.359, 4.674, 5.779], [9.642, 2.682, 11.233], [9.82, 3.483, 7.801], [9.182, 1.247, 11.823], [0.684, 6.24, 7.988], [6.76, 0.665, 11.555], [0.181, 1.954, 5.766], [3.672, 9.9, 8.07], [9.812, 7.509, 10.334], [10.15, 7.222, 5.79], [4.599, 3.891, 9.69], [7.643, 7.976, 5.868], [10.293, 6.24, 9.388], [6.54, 6.491, 7.666], [8.519, 3.264, 5.498], [4.453, 10.208, 10.47], [0.842, 8.419, 12.154], [5.299, 6.483, 8.678], [2.772, 0.63, 7.469], [6.144, 3.068, 12.785], [8.212, 0.048, 11.314], [7.267, 3.893, 7.72], [9.726, 9.904, 8.939], [2.11, 5.099, 11.219], [4.418, 3.445, 8.169], [9.18, 8.419, 6.294], [9.658, 9.838, 5.619], [4.358, 3.107, 6.599], [4.987, 6.878, 5.587], [2.139, 1.494, 8.697], [0.725, 3.884, 13.571], [1.559, 10.446, 6.626], [3.295, 9.113, 12.486], [0.732, 6.16, 6.358], [6.57, 6.749, 6.078], [5.142, 7.954, 9.332], [3.713, 6.039, 6.25], [9.44, 8.628, 7.913], [3.912, 6.239, 7.854], [5.344, 2.664, 10.404], [3.97, 9.082, 9.436], [2.693, 6.513, 11.775], [8.556, 4.02, 8.675], [9.779, 0.637, 7.863], [4.45, 1.205, 12.485], [9.284, 6.913, 13.046], [2.232, 6.563, 5.857], [0.446, 2.387, 10.349], [5.514, 5.283, 9.768], [8.746, 9.25, 12.118], [8.529, 3.314, 10.175], [9.797, 7.965, 11.965], [7.074, 5.351, 5.427], [8.817, 5.601, 8.998], [9.883, 3.554, 12.573], [9.993, 3.36, 6.19], [0.716, 5.347, 10.396], [2.212, 0.787, 11.353], [3.708, 4.437, 5.902], [0.526, 10.17, 9.834], [3.584, 1.677, 6.51], [1.891, 4.126, 12.466], [7.146, 3.866, 6.096], [3.176, 4.319, 10.288], [2.622, 8.406, 10.057], [8.369, 10.166, 9.76], [2.336, 8.089, 11.66], [5.812, 2.971, 5.865], [2.538, 4.798, 17.362], [0.766, 5.837, 22.853], [7.769, 5.836, 22.846], [4.269, 9.718, 21.375], [6.018, 1.882, 22.476], [7.768, 9.72, 21.377], [6.018, 3.353, 21.083], [9.52, 5.881, 20.89], [9.517, 1.882, 22.482], [2.608, 7.578, 17.223], [4.2, 8.834, 17.521], [6.222, 2.709, 17.522], [0.91, 8.735, 17.407], [6.019, 5.88, 20.89], [9.519, 3.353, 21.092], [4.284, 3.613, 17.503], [0.852, 7.287, 19.002], [4.351, 4.792, 19.238], [7.934, 8.767, 17.541], [7.769, 4.468, 21.373], [7.764, 3.03, 22.903], [0.482, 8.26, 15.468], [0.768, 4.47, 21.378], [9.893, 6.627, 15.39], [4.163, 2.107, 18.908], [10.187, 5.273, 16.996], [0.791, 3.63, 17.57], [2.49, 0.902, 18.774], [0.702, 4.712, 19.264], [1.223, 2.661, 14.513], [2.515, 0.633, 20.893], [2.517, 8.606, 21.092], [9.572, 0.965, 18.816], [0.798, 2.079, 18.941], [9.533, -0.252, 17.217], [0.766, 9.72, 21.379], [6.02, 0.63, 20.893], [6.019, 6.257, 18.785], [2.514, 5.884, 20.895], [3.443, 0.696, 14.83], [4.268, 4.468, 21.374], [7.977, 6.457, 15.865], [4.27, 5.835, 22.849], [7.569, 9.106, 15.537], [9.517, 8.604, 21.087], [4.269, 3.027, 22.901], [2.496, -0.406, 17.283], [6.019, 8.602, 21.086], [5.953, 1.035, 18.818], [4.251, -0.46, 19.258], [5.451, 0.093, 17.115], [0.768, 0.587, 22.854], [0.378, 5.159, 14.419], [9.595, 6.184, 18.787], [2.518, 1.882, 22.479], [9.587, 7.684, 17.387], [7.767, 8.278, 22.903], [0.765, 8.28, 22.904], [0.739, -0.462, 19.218], [5.627, 5.208, 17.066], [2.594, 6.225, 18.786], [2.517, 7.132, 22.48], [4.269, 8.277, 22.903], [0.768, 3.03, 22.906], [7.847, 4.723, 19.014], [7.768, 0.587, 22.852], [7.793, 7.25, 19.021], [4.267, 0.585, 22.848], [2.518, 3.354, 21.09], [9.517, 0.633, 20.896], [6.018, 7.13, 22.476], [9.517, 7.131, 22.476], [6.61, 5.42, 15.63], [6.215, 7.981, 15.356], [2.42, 2.338, 16.992], [6.059, 7.802, 17.236], [6.302, 1.12, 14.694], [4.992, 0.152, 15.351], [7.817, 1.956, 19.274], [7.627, -0.498, 19.113], [5.898, 2.799, 14.576], [7.819, 3.233, 18.073], [4.327, 7.354, 19.029], [4.737, 8.912, 15.377], [2.798, 2.184, 15.243], [4.316, 3.22, 15.343], [7.209, 5.443, 12.518], [7.139, 3.939, 14.965], [5.924, 6.52, 14.415], [9.358, 2.648, 17.346], [8.878, 0.695, 14.911]]}, "run_times": ["melt and quench of 2 cells with the learned potential PET-MAD, 64 runs (163 atoms): 2,420 to 5,878 s each on 4 vCPUs (AMD EPYC, Intel Xeon).", "r²SCAN relaxation, 127 runs (163 atoms): 106 to 1,000 s each on 16 vCPUs (AMD EPYC, Intel Xeon).", "HSE06 single point, 4 runs (163 atoms): 404 to 1,352 s each on 16 vCPUs (AMD EPYC, Intel Xeon)."]}